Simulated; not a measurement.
{"formula": "Sr5Mn5O13", "space_group": "P4/m", "property": "Bader charges", "method": {"name": "r²SCAN+U (U = 1.7 eV on Mn), with Bader's analysis of the density", "program": "our DFT code", "known_error": "In our tests on over 100 crystals, our DFT code's and VASP's mean charges of an element differed by 0.01 e in the median, and by about 0.3 e at most, in perchlorates, where our DFT code's match a calculation with all the electrons."}, "notes": ["Sites are numbered by element in the order of the structure's list, and are given only where an element's atoms differ by 0.05 e or more.", "A Bader charge is not an oxidation state: in a salt it's usually smaller, and in an alloy it also counts how the atoms share the space.", "Our own script averages the atoms' charges, and gives any maximum of the density on a bond between two like atoms of a non-metal or metalloid to those atoms.", "The remaining notes are on the crystal's structure and ground state.", "In our tests on oxides, the gap in r²SCAN with a U missed measured ones by 0.5 eV on average, and was about as often too wide as too narrow.", "r²SCAN+U can choose the wrong magnetic order, or give one to a crystal that really has none."], "structure": {"cell": {"a": 8.622, "c": 3.812}, "sites": [["Sr", "1a", 0, 0, 0], ["Sr", "4j", 0.2177, 0.3846, 0], ["Mn", "1d", 0.5, 0.5, 0.5], ["Mn", "4k", 0.0985, 0.6942, 0.5], ["O", "1c", 0.5, 0.5, 0], ["O", "4j", 0.0877, 0.6677, 0], ["O", "4k", 0.0981, 0.2136, 0.5], ["O", "4k", 0.2901, 0.5728, 0.5]], "relaxed_in": "r²SCAN+U (U = 1.7 eV on Mn)", "starting_structure": "a measured one from the Crystallography Open Database"}, "values": {"mean_charges_e": {"Sr": 1.61, "Mn": 1.79, "O": -1.3}, "charges_of_unlike_sites_e": {"Mn1": 2.0, "Mn2": 1.73, "O1": -1.24, "O2": -1.32, "O3": -1.32, "O4": -1.29}, "mean_basin_volumes_Å3": {"Sr": 15.3, "Mn": 8.7, "O": 12.5}}, "ground_state": {"method": "r²SCAN+U", "program": "our DFT code", "energy_above_hull_meV_per_atom": 4, "magnetic_order": "antiferromagnetic"}, "run_times": {"this_property": ["Our DFT code, r²SCAN+U single point with Bader charges (46 atoms, 90 k-points, spin-polarised): 1.9 min on 16 vCPUs (AMD EPYC)."]}}